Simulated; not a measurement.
{"formula": "BiPO4", "space_group": "P2_1/m", "property": "spin–orbit splittings at the band edges", "method": {"name": "r²SCAN with spin–orbit coupling", "program": "dft", "known_error": "In our tests on 11 semiconductors with no atom heavier than tellurium, r²SCAN's split-off energies were typically 5% under the measured ones (in Carrier and Wei, arXiv:cond-mat/0403409), while its gaps are usually too narrow, and its spin splittings have had only one test against measurement (Sakano et al., arXiv:1205.3005)."}, "notes": ["The bands, and so the gap, were made self-consistent with spin–orbit coupling, with no atom moved.", "The crystal has an inversion, which with time reversal keeps every level twofold, so no band's spins are split.", "Coordinates of k are in the reciprocal axes of the conventional cell.", "The remaining notes are on the crystal's structure and ground state.", "With spin–orbit coupling a gap in r²SCAN is usually too narrow, so it needn't be nearer the real one than the gap without."], "values": {"r²SCAN_gap_without_the_coupling_eV": 4.54, "r²SCAN_gap_with_the_coupling_eV": 3.89, "valence_top_at": "near k = (0, 0.45, 0.5)", "conduction_bottom_at": "zone-boundary point k = (0, 0, 0.5)", "valence_spin_splitting_meV": 0, "valence_spin_splitting_coefficient_α_eV_Å": 0, "conduction_spin_splitting_meV": 0, "conduction_spin_splitting_coefficient_α_eV_Å": 0}, "measured": ["Measured: band gap 4.54 eV (powder, diffuse reflectance).", "Measured: optical gap 4.2 eV (from a Tauc plot for an indirect gap, at an unstated temperature, by diffuse reflectance, on a powder)."], "structure": {"cell": {"a": 4.729, "b": 7.105, "c": 4.883, "beta": 96.71}, "sites": [["Bi", "2e", 0.1627, 0.25, 0.1398], ["P", "2e", 0.6934, 0.25, 0.6258], ["O", "2e", 0.3676, 0.25, 0.6049], ["O", "2e", 0.764, 0.25, 0.3239], ["O", "4f", 0.174, 0.5801, 0.2095]], "relaxed_in": "r²SCAN", "starting_structure": "a measured one from the Crystallography Open Database"}, "ground_state": {"method": "r²SCAN", "program": "dft", "energy_above_hull_meV_per_atom": 0, "magnetic_order": "none"}, "notes_on_the_results": {"notes": ["Without the coupling, neither edge is a threefold level that lies clear of the other bands, so no split-off energy is given.", "The remaining notes are on the crystal's structure and ground state.", "Without spin–orbit coupling, a wide gap in r²SCAN of an oxide of Bi is typically within about 10% of the measured edge of absorption."]}, "run_times": {"this_property": ["r²SCAN+SOC single point with band energies (12 atoms, 60 k-points, with a search for the band edges): 3.3 min on 16 vCPUs (Intel Xeon)."]}}